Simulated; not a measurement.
{"formula": "RbKTeSe4", "space_group": "Cm", "property": "electric field gradients and quadrupole couplings", "method": {"name": "r²SCAN+rVV10", "program": "dft", "known_error": "In our tests on 74 crystals, 83 quadrupole couplings of various elements lay typically 10% from the measured ones, and within 25% four times in five, though small ones can be far off."}, "notes": ["The gradients are for atoms at rest. Vzz is the tensor's principal value of largest size. A coupling is the size of eQVzz/h, for the isotope's tabulated quadrupole moment Q (Stone, IAEA, INDC(NDS)-0833, 2021). A site's number counts its element's sites in the structure's order.", "Spin–orbit coupling is left out, which can move the gradients at and beside Te. In our tests it moved some heavy elements' by next to nothing, and Bi's in Bi₂Se₃ by over half.", "The remaining notes are on the crystal's structure and ground state.", "Without spin–orbit coupling, a narrow gap in r²SCAN+rVV10 of a compound of Sb, Te, Hg or Tl can be too wide as well as too narrow."], "values": {"sites": {"Rb": {"Vzz_1e21_V_per_m2": -2.55, "asymmetry": 0.54, "isotope": "87Rb", "quadrupole_coupling_size_MHz": 8.22, "highest_NQR_line_MHz": 4.3}, "K": {"Vzz_1e21_V_per_m2": -0.9, "asymmetry": 0.48, "Vzz_axis": "along a", "isotope": "39K", "quadrupole_coupling_size_MHz": 1.31, "highest_NQR_line_MHz": 0.681}, "Te": {"Vzz_1e21_V_per_m2": -104, "asymmetry": 0.04}, "Se1": {"Vzz_1e21_V_per_m2": 48.4, "asymmetry": 0.76}, "Se2": {"Vzz_1e21_V_per_m2": 49.2, "asymmetry": 0.78}}}, "structure": {"cell": {"a": 10.777, "b": 8.463, "c": 5.264, "beta": 116.21}, "sites": [["Rb", "2a", 0, 0, 0], ["K", "2a", 0.3556, 0, 0.6678], ["Te", "2a", 0.6777, 0, 0.3327], ["Se", "4b", 0.0914, 0.2607, 0.5951], ["Se", "4b", 0.2646, 0.2578, 0.0737]], "relaxed_in": "r²SCAN+rVV10", "starting_structure": "a calculated one from the Open Quantum Materials Database"}, "ground_state": {"method": "r²SCAN+rVV10", "program": "dft", "energy_above_hull_meV_per_atom": 3, "magnetic_order": "none"}, "run_times": {"this_property": ["r²SCAN+rVV10 single point with electric field gradients (7 atoms, 180 k-points): 41 s on 4 vCPUs (Intel Xeon)."]}}